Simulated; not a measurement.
{"formula": "Ag6AuSn", "space_group": "Pmm2", "property": "orbital make-up of the electronic states", "method": {"name": "r²SCAN, with Löwdin's projections of the states", "program": "our DFT code", "known_error": "In our tests on 61 crystals, our DFT code and VASP agreed within 0.05 eV on a centre and 1 point on a share nine times in ten, but another choice of orbitals often changes a share by 10 to 60% of itself, and typically moves a centre by 0.1 eV, or by 0.3 for an early metal's d and 0.7 for a metal's p."}, "notes": ["Our DFT code projects the states on free atoms' orbitals, made orthogonal by Löwdin's method, and our own script averages over energy, so counts and shares are approximate.", "A shell's centre is the mean energy of the middle 80% of its filled states, over all its element's atoms, and its marks are the means around their 10% and 90% points. Its count includes its share of the bonds, so a formally empty shell has one too.", "Energies are from the Fermi level, and states are counted down to −12 eV, or −17 for Sn 5s and Sn 5p. A shell may have gaps between its marks, so its centre is a mean and needn't be a level. Weight in a distant band can pull a mark far out, and the centre too.", "Densities of states are of both spins, and are converged to about 5%, except beside narrow peaks and in dips. Those at the Fermi level are averaged over about 0.1 eV, so beside a steep edge they take in its tail.", "These states are calculated without spin–orbit coupling, which would split Au 5d and Sn 5p."], "caution": "Some of these results are doubtful; see the notes after them.", "structure": {"cell": {"a": 4.822, "b": 5.873, "c": 5.091}, "sites": [["Ag", "1a", 0, 0, 0], ["Ag", "1d", 0.5, 0.5, 0.3345], ["Ag", "2g", 0, 0.2542, 0.5038], ["Ag", "2h", 0.5, 0.254, 0.8364], ["Au", "1b", 0, 0.5, -0.0012], ["Sn", "1c", 0.5, 0, 0.3397]], "relaxed_in": "r²SCAN", "starting_structure": "a calculated one from the Open Quantum Materials Database"}, "values": {"filled_shells": {"Ag 4d": {"electrons_per_atom": 9.9, "centre_eV": -4.95, "lower_mark_eV": -6.2, "upper_mark_eV": -3.5}, "Au 5d": {"electrons_per_atom": 9.8, "centre_eV": -4.29, "lower_mark_eV": -6.2, "upper_mark_eV": -3.0}, "Sn 5s": {"electrons_per_atom": 1.6, "centre_eV": -7.62, "lower_mark_eV": -9.5, "upper_mark_eV": -1.7}, "Sn 5p": {"electrons_per_atom": 3.3, "centre_eV": -3.43, "lower_mark_eV": -6.5, "upper_mark_eV": -0.6}}, "states_at_the_fermi_level_per_eV_per_atom": 0.27, "mean_states_per_eV_per_atom_in_ranges_from_the_fermi_level": {"−1.5 to 0 eV": 0.27, "−0.3 to 0 eV": 0.25, "0 to 0.3 eV": 0.27, "0 to 1.5 eV": 0.27}, "shares_at_the_fermi_level_percent": {"Sn 5p": 26, "Ag 4d": 13, "Sn 5s": 4, "Au 5d": 3, "the rest": 55}, "states_at_the_fermi_level_per_eV_per_atom_of_its_element": {"Ag 4d": 0.047, "Au 5d": 0.054, "Sn 5s": 0.091, "Sn 5p": 0.55}}, "ground_state": {"method": "r²SCAN", "program": "our DFT code", "energy_above_hull_meV_per_atom": 20, "magnetic_order": "none"}, "notes_on_the_results": {"notes": ["Within 1.5 eV of the Fermi level the density of states, per eV and atom and averaged over about 0.1 eV, is highest (0.32) at +0.60 eV. Within 1.5 eV of the Fermi level it is lowest (0.23) at +1.00 eV.", "The rest of the states lies in shells that aren't named, such as most elements' outer s, or in no orbital, as between the atoms. At the Fermi level it is so large that the named shells are a poor description. Most metals' empty p shells aren't projected on, so their neighbours' counts and shares take in part of that weight."]}, "run_times": {"this_property": ["Our DFT code, r²SCAN single point with density of states (8 atoms, 336 k-points, 2,002-point k-mesh for the density of states): 38 s on 16 vCPUs (AMD EPYC)."]}}